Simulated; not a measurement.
{"step": "Si–H + H on an anion → bare Si + H₂, in a cell of charge +1", "site": "a dangling bond on Si, backed by two Si and one O", "place": "0.5 Å into the Si from interface 4, the lower (001) face of Si under SiO₂", "stack": "HfO₂/SiO₂ on Si(001)", "series": ["H that takes the H off one passivated site (at H114, a dangling bond on Si, backed by two Si and one O) in a stack of HfO₂/SiO₂ on Si(001), by that H", "the step X–H + H on an anion → bare X + H₂, in a cell of charge +1 (X is the site's own atom), at the dangling bonds in a stack of HfO₂/SiO₂ on Si(001)", "X–H + H on an anion → bare X + H₂, in a cell of charge +1 (X is the site's own atom), at the dangling bond that H114 leaves in a stack of HfO₂/SiO₂ on Si(001), and in stacks of the same bonding, by the channel's share of Ge"], "model": "The clean cell has 289 atoms and is 10.9 × 10.9 Å in the plane. It repeats 16 Å of Si, 6 Å of amorphous SiO₂, 10 Å of amorphous HfO₂ and 6 Å of amorphous SiO₂, with no vacuum. The cell is a periodic stack of 16 Å of Si(001), at its own r²SCAN lattice in the plane, and 10 Å of amorphous HfO₂, of about 9.5 g/cm³, with 6 Å of amorphous SiO₂ between them on each side. The channel's two faces have 24 Si–O and 4 Si–H bonds, and 2 Si–Si between their own atoms. The film has just enough oxygen to close every shell. The learned potentials NEP89 and PET-MAD melted the film and cooled it over about 160 ps, with restraints that kept the faces' chosen bonds, the layers and a small dipole, and kept it from crystallising. It was chosen from several such quenches for a clean gap and a weak field in the channel, in r²SCAN. r²SCAN made and undid 24 defects in it, to let it settle, and relaxed its atoms and its period. A real interface has many local structures, and this is only one model.", "method": "Plane-wave PAW DFT in our DFT code, with waves that fade out about a cutoff of 510 eV and end at 561, the one k-point (¼, ¼, ¼) and 0.01 eV of Gaussian smearing. A model of springs sketched routes for this step, with its possible partners and the sides from which they meet. A learned potential followed those, and proposed 3 routes. The meta-GGA r²SCAN took a single point at each one's top, and relaxed the ends of each, with all atoms free in a fixed lattice. It ran a climbing-image nudged elastic band of five inner images on 1 of them. The screened hybrid HSE06 then relaxed that route's ends and band again. The values in the double range-separated hybrid HISS are single points on HSE06's structures. A charge's periodic images are removed by this study's own solution of Komsa and Pasquarello's model for layered dielectrics. A band edge is the bulk's in the same functional, lined up by the potential in its layer. Every functional's start, top and end were solved with a search for lower electronic states. This is one step at one site of one model, and another mechanism can be lower. The energies have no vibrations, tunnelling or temperature.", "known_errors": "Against 10 measured activation energies of H₂'s reaction with dangling bonds and of the H's loss, with zero-point terms, HSE06 was 0.35 eV off on average (16% of their size). That missed our marks, but beat predicting no change between like cases. The others' mean misses were: HISS 0.36 eV (17%), r²SCAN 0.39 eV (18%). At the Si and Ge of a channel, its barriers counted from H₂ in the gas were on average 0.33 eV too low (21%), and its energies to free an H atom 0.48 eV too high (18%). Some of the measured barriers count from H₂ dissolved in the oxide, which could move that first error by 0.1 eV (6%) either way. Those are all in Si, SiGe, SiC or SiO₂, and no other material's, passivant's or step's energy was checked. This stack's HSE06 barrier for holes from Si into amorphous SiO₂, as a mean over its interfaces, is 0.61 eV (14%) under the median of 4 laboratories' measurements. This stack's HSE06 barrier for holes from amorphous HfO₂ into amorphous SiO₂, as a mean over its interfaces, is 0.54 eV (53%) under the median of 2 laboratories' measurements. This stack's HSE06 barrier for electrons from the valence edge of Si into amorphous SiO₂, as a mean over its interfaces, is 0.63 eV (15%) under the median of 2 laboratories' measurements. In 162 cases drawn at random, a wider search from another seed found a top over 0.1 eV lower in r²SCAN for 11, by up to 1.05 eV (65% of its barrier). In 124 cases, VASP's r²SCAN barrier on the same structures differed by 0.01 eV on average (0.9%). A site alone was relaxed once from the clean stack's structure, with no search for lower forms. ", "notes": ["In r²SCAN another route's start, with the reactants placed otherwise, lies 0.34 eV under this one's, so the barrier from there is that much higher."], "conventions": "The reaction energy is the end's less the start's. Each is this route's own local minimum, with the reactants or the products side by side, and their lowest form can lie well under it. Atoms keep their numbers in the clean stack, but for added ones and the site's own H, which follow those, and z runs across the layers. Each near atom is given in one periodic image, so a bond may cross the cell's edge. An IAO charge is an atom's charge in our DFT code's intrinsic atomic orbitals. This thin cell's gap is wider than the bulk's, so it can hold a carrier on atoms that it would leave in a thick layer.", "bonds_in_HSE06": {"broken": ["Si4–H290", "O115–H291"], "formed": ["H290–H291"]}, "barrier_eV": {"HSE06": 0.9, "HISS": 1.06, "r²SCAN": 0.75}, "reverse_barrier_eV": {"HSE06": 0.58, "HISS": 0.68, "r²SCAN": 0.6}, "reaction_energy_eV": {"HSE06": 0.32, "HISS": 0.37, "r²SCAN": 0.15}, "eV over the neutral dangling bond alone, H₂ in the gas and a hole at the valence edge of Si": {"start": {"HSE06": -0.69, "HISS": -0.89, "r²SCAN": -0.32}, "top": {"HSE06": 0.21, "HISS": 0.17, "r²SCAN": 0.43}, "end": {"HSE06": -0.37, "HISS": -0.52, "r²SCAN": -0.17}}, "agreement_of_the_functionals": {"spread_of_the_barrier": "0.31 eV, or 34% of HSE06's barrier", "all_give_the_reaction_energy_one_sign": true}, "paths": {"HSE06": {"distance_along_it_angstrom": [0.0, 1.4, 2.42, 3.75, 5.13, 6.55, 7.7], "uncorrected_energy_eV": [0.0, 0.1, 0.93, 0.49, 0.47, 0.46, 0.42], "lengths_angstrom": {"Si4–H290": [1.49, 1.51, 1.78, 2.33, 2.8, 3.46, 4.13], "O115–H291": [0.98, 0.97, 1.4, 2.4, 3.02, 3.66, 4.27], "H290–H291": [3.29, 2.04, 0.93, 0.76, 0.75, 0.75, 0.75]}}, "r²SCAN": {"distance_along_it_angstrom": [0.0, 1.15, 2.37, 4.12, 5.08, 5.74, 7.68], "uncorrected_energy_eV": [0.0, 0.1, 0.78, 0.36, 0.34, 0.33, 0.25], "lengths_angstrom": {"Si4–H290": [1.49, 1.5, 1.78, 2.48, 2.79, 3.0, 4.12], "O115–H291": [0.98, 0.97, 1.39, 2.56, 3.02, 3.33, 4.28], "H290–H291": [3.3, 2.22, 0.94, 0.75, 0.75, 0.75, 0.75]}}}, "hydrogen's_vibrations_in_r²SCAN": {"moving_atoms_with_all_others_held": ["H290", "H291"], "harmonic_modes_per_cm": {"start": [527, 650, 739, 1143, 2120, 3407], "top": ["438i", 494, 856, 1056, 1258, 1704], "end": [216, 253, 305, 370, 740, 4269]}, "zero_point_energy_to_add_eV": {"barrier": {"H": -0.2, "D": -0.141}, "reverse_barrier": {"H": -0.049, "D": -0.034}, "reaction_energy": {"H": -0.151, "D": -0.107}}}, "rates": {"about": "Estimates as (kT/h) exp(−barrier/kT), with any zero-point term above, and with no entropy or tunnelling. They are for atoms that already lie as at that end, so the supply of a reactant isn't in them. A barrier under 0.15 eV has none, nor has a path with no top between its ends, or an end that is held or that lies over a dip. The isotope ratio is from the harmonic partition functions of the modes above. An error of 0.1 eV is a factor of 18 at 125 °C, and of 6 at 400 °C.", "forward at 125 °C": {"log10_per_second": {"HSE06": 4.1, "HISS": 2.0, "r²SCAN": 6.0}, "spread_in_decades": 4.0, "rate_over_that_with_D_for_every_moving_H": 5.9}, "forward at 400 °C": {"log10_per_second": {"HSE06": 7.9, "HISS": 6.7, "r²SCAN": 9.0}, "spread_in_decades": 2.3, "rate_over_that_with_D_for_every_moving_H": 3.0}, "reverse at 125 °C": {"log10_per_second": {"HSE06": 6.2, "HISS": 4.9, "r²SCAN": 5.9}, "spread_in_decades": 1.3, "rate_over_that_with_D_for_every_moving_H": 2.9}, "reverse at 400 °C": {"log10_per_second": {"HSE06": 9.2, "HISS": 8.4, "r²SCAN": 9.0}, "spread_in_decades": 0.8, "rate_over_that_with_D_for_every_moving_H": 2.3}}, "electrons_in_HSE06": {"gap of Si, eV": 1.13, "start": {"iao_charges": {"H290": -0.12, "H291": 0.44, "Si4": 0.7, "O115": -0.72}}, "top": {"iao_charges": {"H290": -0.16, "H291": 0.25, "Si4": 0.82, "O115": -0.8}}, "end": {"iao_charges": {"H290": 0.02, "H291": 0.03, "Si4": 0.84, "O115": -0.9}, "localised orbitals over the valence edge of Si": [{"eV": 0.62, "spin": "both", "filling": 0.0, "largest_shares": {"Si4": 0.4}}]}}, "ends_in_HSE06": {"start": [{"atom": "H290", "bonds_angstrom": {"Si4": 1.49}}, {"atom": "H291", "bonds_angstrom": {"O115": 0.976}}, {"atom": "Si4", "bonds_angstrom": {"H290": 1.49, "O110": 1.633, "Si10": 2.334, "Si15": 2.345}, "bond_angles_degrees": [104.1, 104.4, 108.7, 111.5, 113.3, 114.0]}, {"atom": "O115", "bonds_angstrom": {"H291": 0.976, "Si185": 1.736, "Si5": 1.831}, "bond_angles_degrees": [108.4, 111.0, 133.1]}], "end": [{"atom": "H290", "bonds_angstrom": {"H291": 0.753}}, {"atom": "H291", "bonds_angstrom": {"H290": 0.753}}, {"atom": "Si4", "bonds_angstrom": {"O110": 1.596, "Si10": 2.275, "Si15": 2.298}, "bond_angles_degrees": [110.4, 112.1, 130.6]}, {"atom": "O115", "bonds_angstrom": {"Si185": 1.614, "Si5": 1.637}, "bond_angles_degrees": [139.7]}]}, "near_atoms_in_HSE06_angstrom": {"start": {"H291": [1.95, 0.23, -0.5], "H290": [-1.09, -0.98, -0.18], "O115": [1.36, 0.99, -0.36], "Si185": [0.88, 1.62, -1.9], "Si4": [-1.75, -1.56, 1.02], "Si5": [1.71, 1.78, 1.26], "O152": [-0.7, 1.92, -1.74], "O199": [1.35, 0.39, -2.8], "Si14": [2.63, -0.06, 2.34], "Si13": [-0.21, 2.72, 2.23], "Si15": [-0.23, -2.76, 2.34], "O110": [-2.83, -2.69, 0.54], "Si10": [-3.03, -0.02, 2.21], "O108": [2.46, -2.84, 0.81], "O161": [1.89, 2.85, -2.03], "Si8": [3.6, -1.69, 0.86], "O118": [3.73, -1.29, -0.74], "O177": [2.3, -3.1, -2.09], "Si6": [3.36, 3.54, 1.23], "Si154": [3.78, -2.4, -1.99], "O134": [0.51, -0.61, -5.02], "O155": [-3.54, -2.92, -2.53], "O267": [-2.71, 1.45, -4.44], "Si3": [-3.85, -3.89, 0.95], "O192": [-0.44, -2.98, -4.59], "Si20": [-1.52, -4.15, 3.72], "Si19": [-4.33, -1.42, 3.59], "Si166": [0.76, -2.15, -5.41], "Hf266": [-2.9, -2.6, -4.4], "O187": [-3.75, -0.72, -4.64]}, "top, those over 0.1 Å from the start": {"H291": [0.0, 0.0, 0.0], "H290": [-0.68, -0.63, 0.13], "O115": [0.98, 0.96, -0.25], "Si185": [0.82, 1.53, -1.82], "Si4": [-1.71, -1.53, 1.27], "Si5": [1.61, 1.71, 1.17], "O152": [-0.78, 1.88, -1.86], "Si15": [-0.13, -2.78, 2.42], "O110": [-2.69, -2.58, 0.54], "Si10": [-3.04, 0.07, 2.27], "O161": [1.89, 2.73, -1.95], "O118": [3.84, -1.36, -0.77], "Si3": [-3.76, -3.81, 0.92]}, "end, those over 0.1 Å from the start": {"H291": [-1.28, -0.97, -3.09], "H290": [-1.79, -1.21, -2.59], "O115": [1.19, 1.09, -0.29], "Si185": [0.87, 1.56, -1.8], "Si4": [-1.93, -1.69, 1.51], "Si5": [1.64, 1.74, 1.15], "Si15": [-0.16, -2.81, 2.43], "O110": [-2.85, -2.68, 0.67], "Si10": [-3.11, 0.11, 2.28], "O118": [3.85, -1.36, -0.74]}}, "run_times": ["r²SCAN relaxation in our DFT code (289 atoms): 156 s on 16 vCPUs (AMD EPYC).", "r²SCAN single point with a search for lower states in our DFT code, 5 runs (288 to 290 atoms): 184 to 488 s each on 32 vCPUs (AMD EPYC, Intel Xeon).", "sketches of the reaction's routes from a model of springs: 5 s on 2 vCPUs (AMD EPYC).", "searches for saddles and their ends with a learned potential, and not DFT (290 atoms): 48 s on one shared H100.", "r²SCAN single point in our DFT code, 3 runs (290 atoms): 76 to 136 s each on 16 vCPUs (AMD EPYC, Intel Xeon).", "r²SCAN relaxation of a reaction's end in our DFT code, 7 runs (288 to 290 atoms): 121 to 253 s each on 16 vCPUs (AMD EPYC, Intel Xeon).", "r²SCAN elastic band in our DFT code (290 atoms): 894 s on 32 vCPUs (AMD EPYC).", "HSE06 relaxation in our DFT code (289 atoms): 481 s on 32 vCPUs (AMD EPYC).", "HSE06 single point with a search for lower states in our DFT code (289 atoms): 74 s on one H100.", "HSE06 relaxation of a reaction's end in our DFT code, 3 runs (288 to 290 atoms): 17 to 36 s each on one H200.", "HSE06 elastic band in our DFT code (290 atoms): 157 s on one H200.", "HSE06 single point with a search for lower states in our DFT code, 4 runs (288 to 290 atoms): 56 to 68 s each on one H200.", "HISS single point with a search for lower states in our DFT code, 5 runs (288 to 290 atoms): 74 to 100 s each on one H200.", "r²SCAN displacements of hydrogen in our DFT code, 3 runs (290 atoms): 459 to 666 s each on 16 vCPUs (AMD EPYC, Intel Xeon)."]}